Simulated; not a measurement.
{"formula": "Na3Li3Fe2(CO3)2(PO4)2", "space_group": "P1", "property": "relaxed structure and formation energy", "method": {"name": "r²SCAN+U (U = 2.5 eV on Fe)", "program": "dft", "known_error": "On oxides and halides with a U in our tests, it missed measured formation enthalpies by 0.03 eV per atom and volumes by 1% on average. Its competing phases and elements may have used any of our builds. Put on one zero, their energies agreed within 0.13 meV per atom in nine of ten, but about one magnetic run in fifty ended in another state."}, "notes": ["The hull is built from a list of measured and predicted phases of these elements, in the same method. Most of those were relaxed by a learned potential and then loosely by DFT, which in a few left the potential's cell as it was.", "The energies of the metals with a U, and of O₂, F₂ and Cl₂, each have a shift that is fitted to measured formation enthalpies.", "A label such as Na1 counts that element's sites, in the structure's order.", "Its gap is called direct or indirect in the zone of the magnetic cell, which is twice as large as the crystal's primitive cell and folds its bands.", "In our tests on oxides, the gap in r²SCAN with a U missed measured ones by 0.5 eV on average, and was about as often too wide as too narrow.", "r²SCAN+U can choose the wrong magnetic order, or give one to a crystal that really has none."], "caution": "Some of these results are doubtful; see the notes after them.", "structure": {"cell": {"a": 4.996, "b": 6.652, "c": 8.624, "alpha": 93.31, "beta": 90.94, "gamma": 90.39}, "sites": [["Na", "1a", 0, 0, 0], ["Na", "1a", 0.0016, 0.2431, 0.6599], ["Na", "1a", 0.4949, 0.7093, 0.1508], ["Li", "1a", -0.0287, 0.7143, 0.6312], ["Li", "1a", 0.4892, 0.5129, 0.7937], ["Li", "1a", 0.5448, 0.1723, 0.2132], ["Fe", "1a", 0.5233, 0.9822, 0.5666], ["Fe", "1a", 0.9758, 0.4677, 0.2628], ["C", "1a", -0.0055, 0.5076, 0.941], ["C", "1a", 0.4915, 0.0098, 0.8663], ["P", "1a", 0.0491, 0.9671, 0.3327], ["P", "1a", 0.453, 0.482, 0.4951], ["O", "1a", 0.0993, 0.5455, 0.8101], ["O", "1a", 0.1446, 0.5033, 0.48], ["O", "1a", 0.1508, 0.4515, 0.0517], ["O", "1a", 0.2778, 1.0011, 0.7808], ["O", "1a", 0.3605, -0.0156, 0.3469], ["O", "1a", 0.4812, 0.0084, 0.0148], ["O", "1a", 0.5189, 0.3049, 0.596], ["O", "1a", 0.5657, 0.4553, 0.3296], ["O", "1a", 0.57, 0.6669, 0.5896], ["O", "1a", 0.7171, 0.0149, 0.7963], ["O", "1a", 0.7425, 0.5211, 0.9619], ["O", "1a", 0.9374, 0.1503, 0.2519], ["O", "1a", 0.9397, 0.9567, 0.4971], ["O", "1a", 0.9745, 0.7819, 0.2259]], "relaxed_in": "r²SCAN+U (U = 2.5 eV on Fe)", "before_relaxation": {"source": "a calculated one from the Materials Project", "space_group": "P1", "cell": {"a": 5.111, "b": 6.712, "c": 8.724, "alpha": 91.72, "beta": 92, "gamma": 90.52}, "sites": [["Na", "1a", 0, 0, 0], ["Na", "1a", 0.0139, 0.2438, 0.6589], ["Na", "1a", 0.5089, 0.7262, 0.1603], ["Li", "1a", 0.0023, 0.718, 0.6356], ["Li", "1a", 0.517, 0.503, 0.8035], ["Li", "1a", 0.5401, 0.1921, 0.2064], ["Fe", "1a", 0.5399, 0.9837, 0.566], ["Fe", "1a", 0.9806, 0.4806, 0.2657], ["C", "1a", 0.0302, 0.5042, 0.9515], ["C", "1a", 0.4852, 0.0028, 0.864], ["P", "1a", 0.0495, 0.981, 0.3321], ["P", "1a", 0.4722, 0.4875, 0.5004], ["O", "1a", 0.1229, 0.5276, 0.8162], ["O", "1a", 0.1691, 0.5126, 0.4824], ["O", "1a", 0.1941, 0.4734, 0.067], ["O", "1a", 0.2761, 0.9832, 0.7749], ["O", "1a", 0.3561, 0.0021, 0.3484], ["O", "1a", 0.4701, 0.0135, 0.0121], ["O", "1a", 0.5342, 0.3046, 0.6003], ["O", "1a", 0.586, 0.467, 0.3375], ["O", "1a", 0.5917, 0.668, 0.5964], ["O", "1a", 0.7108, 0.0086, 0.7993], ["O", "1a", 0.7811, 0.5084, 0.9745], ["O", "1a", 0.9358, 0.1634, 0.2468], ["O", "1a", 0.941, 0.9665, 0.4948], ["O", "1a", 0.9759, 0.7959, 0.2283]]}}, "values": {"formation_energy_eV_per_atom": -2.178, "energy_above_hull_meV_per_atom": 30, "band_gap_eV": 3.4, "gap_is_direct": true, "least_direct_gap_eV": 3.4, "density_g_per_cm3": 2.97, "volume_Å3_per_atom": 11.0, "magnetic_order": "antiferromagnetic", "kind_of_order_is_decided_in_this_method": true, "net_moment_μB_per_formula_unit": 0.0, "dimensions_of_bonding": 3, "is_polar": true, "nearest_neighbours_Å": {"C–O": 1.28, "P–O": 1.53, "Li–O": 1.91, "Fe–O": 2.03, "Na–O": 2.24}, "neighbours": {"Na1": "7 O (6 at 2.24 to 2.60 and 1 at 3.10 Å) [3 more O at 3.40 to 3.47 Å]", "Na2": "7 O at 2.32 to 2.69 Å", "Na3": "7 O at 2.37 to 2.73 Å", "Li1": "6 O (4 at 2.04 to 2.07 and 2 at 2.69 to 2.72 Å) [1 more O at 3.04 Å]", "Li2 and Li3": "4 O at 1.91 to 2.14 Å [LiO₄, with angles of 69 to 148°]", "Fe1": "6 O at 2.05 to 2.23 Å", "Fe2": "5 O at 2.03 to 2.14 Å [1 more O at 2.87 Å]", "C1 and C2": "3 O at 1.28 to 1.30 Å", "P1 and P2": "4 O at 1.53 to 1.56 Å", "O1": "1 C at 1.29 Å, 2 Li at 1.97 and 2.06 Å and 1 Na at 2.37 Å", "O2, O5, O8, O12 and O13": "1 P at 1.53 to 1.56 Å, 1 Fe at 2.04 to 2.18 Å, 1 Li at 1.98 to 2.08 Å and 1 Na at 2.32 to 2.52 Å", "O3": "1 C at 1.30 Å, 1 Fe at 2.03 Å (C–O–Fe 113°) and 2 Na at 2.52 and 3.10 Å", "O4 and O10": "1 C at 1.29 Å, 1 Fe at 2.19 to 2.23 Å, 2 Na at 2.24 to 2.44 Å and 1 Li at 2.69 to 2.72 Å", "O6": "1 C at 1.28 Å, 1 Li at 2.00 Å and 3 Na (1 at 2.37, 1 at 2.41 and 1 at 2.60 Å)", "O7": "1 P at 1.54 Å, 1 Li at 2.14 Å, 1 Fe at 2.15 Å and 2 Na at 2.51 and 2.69 Å", "O9": "1 P at 1.54 Å, 2 Li at 2.05 and 2.13 Å and 1 Fe at 2.13 Å", "O11": "1 C at 1.28 Å, 1 Li at 1.91 Å and 1 Na at 2.37 Å", "O14": "1 P at 1.54 Å, 1 Fe at 2.13 Å (P–O–Fe 132°) and 3 Na (1 at 2.50, 1 at 2.51 and 1 at 2.73 Å)"}, "shortest_distances_of_other_pairs_Å": {"Na–C": 2.73, "Na–P": 2.9, "Li–Fe": 2.92, "Na–Fe": 3.02, "Na–Li": 3.1, "Li–Li": 3.14, "Na–Na": 3.43}, "lowest_mixture_of_other_formulas": [{"formula": "Na3Fe(CO3)(PO4)", "space_group": "P2_1/m", "share_of_atoms": 0.5, "formation_energy_eV_per_atom": -2.16, "structure_is_from": "the Materials Project"}, {"formula": "Li3PO4", "space_group": "Pmn2_1", "share_of_atoms": 0.308, "formation_energy_eV_per_atom": -2.662, "structure_is_from": "the Materials Project"}, {"formula": "FeCO3", "space_group": "C2/c", "share_of_atoms": 0.192, "formation_energy_eV_per_atom": -1.61, "structure_is_from": "the Materials Project"}], "energy_above_that_mixture_meV_per_atom": 30}, "notes_on_the_results": {"notes": ["DFT reaches this structure both by itself and after a learned potential has taken the relaxation's first steps. No distortion of lower symmetry was looked for, except any that an order of spins or orbitals brings, so the crystal may be unstable against one.", "Through its 7 O, Na1 shares edges with 3 Na, 2 Li, 1 Fe, 2 C and 1 P, and corners with 3 Na, 1 Li, 3 Fe and 1 C. Through its 7 O, Na2 shares faces with 1 Li and 1 Fe, edges with 1 Na, 2 Li, 1 Fe and 1 P, and corners with 2 Na, 1 Li, 1 Fe, 3 C and 2 P. Through its 7 O, Na3 shares edges with 2 Na, 1 Li, 2 Fe and 1 P, and corners with 3 Na, 2 Li, 1 Fe, 3 C and 2 P. Through its 6 O, Li1 shares faces with 1 Na and 1 Fe, edges with 2 Na, and corners with 2 Li (Li–O–Li 97 to 108°), 2 Fe, 3 C and 3 P. Through its 4 O, Li2 shares edges with 1 Na and 1 P, and corners with 2 Na, 2 Li (Li–O–Li 97 to 108°), 2 Fe and 2 C. Through its 4 O, Li3 shares edges with 2 Na and 1 Fe, and corners with 2 Na, 1 Fe, 1 C and 3 P. Through its 6 O, Fe1 shares faces with 1 Na and 1 Li, edges with 1 Na and 1 C, and corners with 3 Na, 4 Li and 4 P. Through its 5 O, Fe2 shares edges with 3 Na and 1 Li, and corners with 2 Na, 1 Li, 1 C and 4 P. Through its 3 O, C1 shares corners with 4 Na, 3 Li and 1 Fe. Through its 3 O, C2 shares edges with 2 Na and 1 Fe, and corners with 3 Na and 3 Li. Through its 4 O, P1 shares edges with 2 Na, and corners with 2 Na, 3 Li and 4 Fe. Through its 4 O, P2 shares edges with 1 Na and 1 Li, and corners with 2 Na, 3 Li and 4 Fe.", "The formation energy is relative to bcc Na, bcc Li, Fe's fitted energy, graphite, black P (measured enthalpies usually start from red P or else from white P, which lies higher) and O₂'s fitted energy.", "Another structure of this formula, one from the Materials Project in space group P1 too, lies 3 meV per atom below the crystal, which counts as a tie, and has nearly the same volume.", "Occupations of the d shells' natural orbitals, out of 1 for each spin, with U = 2.5 eV on Fe: Fe1, majority 1.00 × 4, 0.99 and minority 0.99, 0.11, 0.08, 0.03 × 2; Fe2, majority 1.00 × 2, 0.99 × 3 and minority 0.99, 0.11, 0.07, 0.04, 0.03.", "The electrons with a U may settle in several states, and this is the lowest that a search found in this cell."]}, "run_times": {"relaxation_and_ground_state": ["The learned potential PET-OMat, first guess at the structure, which DFT may not use (26 atoms): 20 s on 4 vCPUs (AMD EPYC).", "r²SCAN+U single point, 30 runs (spin-polarised): from 11 s (26 atoms, 36 k-points, light settings) to 2.5 min (26 atoms, 144 k-points) on 16 vCPUs, summing to 19 min.", "r²SCAN+U single point (26 atoms, 36 k-points, light settings): 11 s on 4 vCPUs (AMD EPYC).", "r²SCAN+U search for the lowest filling of the orbitals, 2 runs (26 atoms, 12 k-points, spin-polarised, light settings): 1.8 to 4.1 min each on 4 vCPUs (AMD EPYC).", "r²SCAN+U search for the lowest filling of the orbitals (52 atoms, 8 k-points, spin-polarised, light settings): 43 s on 16 vCPUs (Intel Xeon).", "r²SCAN+U relaxation, 2 runs (26 atoms, spin-polarised, 7 steps): 69 s (24 k-points) and 83 s (36 k-points) on 16 vCPUs (Intel Xeon).", "r²SCAN+U single point with band energies, 2 runs (52 atoms, 72 k-points, spin-polarised): 85 s (bands at 29 k-points) and 5.0 min (bands at 97 k-points) on 16 vCPUs.", "Together these used 8.1 vCPU-hours."]}}